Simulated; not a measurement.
{"formula": "TiCoRuAl", "space_group": "F-43m", "property": "relaxed structure and formation energy", "method": {"name": "r²SCAN", "program": "dft", "known_error": "On alloys and other crystals with few anions or none in our tests, it missed measured formation enthalpies by 0.05 eV per atom and volumes by 1.5% on average. Its competing phases and elements may have used one too. Put on one zero, their energies agreed within 0.13 meV per atom in nine of ten, but about one magnetic run in fifty ended in another state."}, "notes": ["A learned potential took the relaxation's first steps, and DFT finished it. No distortion of lower symmetry was looked for, except any that an order of spins or orbitals brings, so the crystal may be unstable against one.", "The hull is built from a list of measured and predicted phases of these elements, in the same method. Most of those were relaxed by a learned potential and then loosely by DFT, which in a few left the potential's cell as it was.", "In our tests the cohesive energies of 22 transition metals missed by 0.4 eV per atom on average, and a compound carries its elements' errors in proportion.", "Our list of phases has no other structure of this formula, so none was compared.", "r²SCAN puts the magnetic metals Cr, Fe and Co too low in energy beside many of their compounds, so one that has been made can seem unstable, most of all where that element is among its competing phases. In our tests, the formation energies of CoSb, Co₂P, Zr₂Co, HfCo₂, FeGe, FeSi and Cr₃Si lay about 0.1 to 0.2 eV per atom above measured ones, but those of Pt's alloys with Cr or Fe (CrPt₃, FePt, FePt₃ and Fe₃Pt) lay about as far below.", "In an intermetallic compound, boride, carbide or silicide of a transition metal, the gap in r²SCAN can be too wide as well as too narrow."], "caution": "Some of these results are doubtful; see the notes after them.", "structure": {"cell": {"a": 5.917}, "sites": [["Ti", "4a", 0, 0, 0], ["Co", "4c", 0.25, 0.25, 0.25], ["Ru", "4d", 0.75, 0.75, 0.75], ["Al", "4b", 0.5, 0.5, 0.5]], "relaxed_in": "r²SCAN", "before_relaxation": {"source": "a calculated one, made by putting other elements into a structure from the Materials Project or the Crystallography Open Database and relaxing it with the learned potential PET-OMat", "space_group": "F-43m", "cell": {"a": 5.956}, "sites": [["Ti", "4a", 0, 0, 0], ["Co", "4c", 0.25, 0.25, 0.25], ["Ru", "4d", 0.75, 0.75, 0.75], ["Al", "4b", 0.5, 0.5, 0.5]]}}, "values": {"formation_energy_eV_per_atom": -0.742, "energy_above_hull_meV_per_atom": 0, "cohesive_energy_eV_per_atom": 5.57, "band_gap_eV": 0.15, "gap_is_direct": true, "least_direct_gap_eV": 0.15, "density_g_per_cm3": 7.53, "volume_Å3_per_atom": 12.95, "magnetic_order": "none", "dimensions_of_bonding": 3, "is_polar": false, "nearest_neighbours_Å": {"Co–Al": 2.56, "Ti–Co": 2.56, "Ti–Ru": 2.56}, "neighbours": {"Ti": "4 Co at 2.56 Å, 4 Ru at 2.56 Å and 6 Al at 2.96 Å", "Co": "4 Al at 2.56 Å, 4 Ti at 2.56 Å and 6 Ru at 2.96 Å", "Ru": "4 Ti at 2.56 Å, 4 Al at 2.56 Å and 6 Co at 2.96 Å", "Al": "4 Co at 2.56 Å, 4 Ru at 2.56 Å and 6 Ti at 2.96 Å"}, "lowest_mixture_of_other_formulas": [{"formula": "Ti3Ru4Al", "space_group": "I4/mmm", "share_of_atoms": 0.5, "formation_energy_eV_per_atom": -0.865, "structure_is_by_analogy": true}, {"formula": "CoAl", "space_group": "Pm-3m", "share_of_atoms": 0.25, "formation_energy_eV_per_atom": -0.537, "structure_is_from": "the Materials Project"}, {"formula": "Co2TiAl", "space_group": "Fm-3m", "share_of_atoms": 0.25, "formation_energy_eV_per_atom": -0.604, "structure_is_from": "the Materials Project"}], "energy_above_that_mixture_meV_per_atom": -24}, "notes_on_the_results": {"notes": ["With a gap as narrow as this crystal's, r²SCAN can put the wrong valley lowest, as it does in Ge.", "The formation energy is relative to ω-Ti (lower in r²SCAN than its usual form), ferromagnetic fcc Co (lower in r²SCAN than its usual form), hcp Ru and fcc Al.", "The relaxed crystal is itself among the listed phases, one from Alexandria.", "No moments survive from a start with parallel spins.", "The band gap is direct, at Γ. The conduction bands are as low at a point near k = (0.44, 0, 0), to within 0.01 eV. Here k is in the reciprocal axes of the conventional cell."]}, "run_times": {"relaxation_and_ground_state": ["r²SCAN single point, 5 runs (4 atoms): from 4 s (6×6×6 k-mesh, light settings) to 6 s (1,024 k-points) on 4 vCPUs (AMD EPYC), summing to 26 s.", "r²SCAN relaxation (4 atoms, 7×7×7 k-mesh, 5 steps): 7 s on 4 vCPUs (AMD EPYC).", "r²SCAN single point with band energies, 4 runs (4 atoms, 432 k-points): from 4 s (bands at 8 k-points) to 7 s (bands at 97 k-points) on 4 vCPUs (AMD EPYC), summing to 21 s.", "Together these used 3.6 vCPU-minutes."]}}